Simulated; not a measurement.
{"step": "H2O* + Cl* → HCl* + OH*", "covered_by": "Cl*, 6 in the cell, or 5.3 a nm²", "face": "Mo(110)", "about": "Part of a network of reactions for the thermal atomic layer deposition of Mo on itself. The slab was cut from the crystal at rev-vdW-DF2's lattice (a = 3.149 Å), and is 6.7 Å thick, with its lowest 50% of atoms held. In rev-vdW-DF2's tests of this slab with Cl, CO and an adatom, a finer k-mesh than the energies' moved an energy of adsorption by up to 0.03 eV (1.5%), a wider cell (where the site was the same) by 0.02 eV (0.8%), and more held layers by 0.02 eV (0.9%), where the percentages are of those energies' mean size. ", "method": "Plane-wave PAW DFT in our DFT code. rev-vdW-DF2 made the structures and vibrations, from starts that learned potentials proposed, and r²SCAN+rVV10, optB88-vdW and RPBE are single points on those structures. optB88-vdW is close kin to rev-vdW-DF2, so their agreement shows little. RPBE has no dispersion, so it binds large fragments too weakly, to the slab and to each other. A star marks what is adsorbed. Energies are electronic, with no zero-point energy unless they say so. PET-MAD ran with D3 dispersion. The slab is Mo64, with its lowest 32 atoms held, in a cell of 1.12 nm² by 22.5 Å, with a dipole correction. Its k-mesh is 2×2 shifted for structures and 3×3 for energies, which are extrapolated from a Gaussian smearing of 0.2 eV. Each energy had a search for lower electronic states. rev-vdW-DF2's also tested for a magnet, and the other methods have spin only where it found one. In a bond or a structure the slab's atoms are marked (s) and the layer's (l), and z is from the slab's highest atom under the layer alone. Atoms count as bonded within 1.22 times the sum of their covalent radii plus 0.1 Å, and hollows of different stacking aren't told apart. Wavenumbers are with the slab held still, so by the reduced mass the stretch of a bond to one of its atoms is too low, by up to about half where that atom is much the lighter. The layer is held still too, so the stretch of a heavy atom's bond to one of its light atoms can be several times too low. The layer's copies are spectators, and whatever the equation names is added to them. Every structure has that same count, which stay whole on the slab but are arranged anew, and its energy is taken against the layer alone, as its own search arranged it, which needn't be the lowest way. What is added can squeeze the spectators into the rest of a small cell, which can cost more than on a wide face at this coverage. Only a metal atom that is added, bare or in a complex, may bond to spectators, and not if one of its ligands is their like. Any other bond to one counts as another species, and so as another step. Whether such a layer would form, or last at a process's temperature, isn't tested here. Each reactant and product is at its lowest found, in a cell of its own with the whole layer.", "the_layer_alone_in_rev-vdW-DF2": {"copies_by_their_bonds": {"Cl to 3 Mo": 6}}, "search": "The learned potential PET-MAD began 18 scans and 40 guesses with the bonds half made, tried tops in 80 further arrangements of the spectators, and refined the lowest. DFT tried 3 of its lowest paths, and a lower one may exist. Moves between sites, of the spectators too, are taken to be faster than the step.", "known_errors": ["Against 15 barriers of small molecules on Ru, Rh, Ir and NiAl, derived from measurements (three are those of functionals that match molecular beams, one of them RPBE), the mean absolute error was 0.41 eV (46% of the mean size) in rev-vdW-DF2, 0.50 (55%) in r²SCAN+rVV10, 0.35 (39%) in optB88-vdW and 0.16 (18%) in RPBE. On average rev-vdW-DF2 put the 7 from the gas 0.56 eV (77%) too low, the 5 splittings on the surface 0.29 eV (31%) too low and the 3 recombinations 0.28 eV (22%) too high. In rev-vdW-DF2, 29 differences between them of over 0.2 eV (0.87 on average) were 58% off, and 86% had the right sign. So rev-vdW-DF2 missed our pass mark (0.2 eV and 25%, with differences under 50% off and 85% right in sign). RPBE met it. Trends between faces are barely tested. No measured case had a halogen, a precursor or a large ligand, or was on Mo or a silicide.", "That check is of clean faces. Among spectators only two values were checked, water's binding among O on Ru and CO's barrier to burning among O on Rh (with 0.44 of a layer, against the measured 0.5), and the mean absolute error was 0.18 eV (20% of the mean size) in rev-vdW-DF2, 0.33 (37%) in r²SCAN+rVV10, 0.18 (21%) in optB88-vdW and 0.27 (30%) in RPBE. These are too few for a pass.", "A lower arrangement may exist. A fragment that is no step's reactant has seldom had such a start.", "Of 161 random states and tops on covered faces, a search twice as long from another seed found one lower by over 0.1 eV for 29 (18%), by 1.12 eV at most, and only a higher one for 25. It found one for 1 of the 2 that had none.", "In 14 random cases with no spin in the narrower cells, VASP's r²SCAN+rVV10 gave the saddles' heights over their two ends within 0.008 eV of this program's on average (1.0% of their mean size), and 0.04 eV at worst."], "outcome": "The top is a saddle that was converged on DFT's forces, with a negative curvature along its mode. DFT relaxations from its two sides gave the structures before and after it. Those could stop at 0.05 eV/Å, so either may be a shelf and no true minimum.", "top_above_the_reactants_eV": {"covered": {"rev-vdW-DF2": 1.05, "r²SCAN+rVV10": 1.2, "optB88-vdW": 1.01, "RPBE": 0.91, "range": "0.29 eV, 28% of their mean size (0.19 eV without RPBE)"}, "clean": {"r²SCAN+rVV10": 1.43, "optB88-vdW": 1.29, "RPBE": 1.35}}, "top_above_the_products_eV": {"covered": {"rev-vdW-DF2": 0.22, "r²SCAN+rVV10": 0.31, "optB88-vdW": 0.21, "RPBE": 0.11, "range": "0.20 eV, 94% of their mean size (0.10 eV without RPBE)"}, "clean": {"r²SCAN+rVV10": 0.33, "RPBE": 0.25}}, "reaction_energy_eV": {"covered": {"rev-vdW-DF2": 0.83, "r²SCAN+rVV10": 0.89, "optB88-vdW": 0.81, "RPBE": 0.8, "range": "0.09 eV, 11% of their mean size (0.08 eV without RPBE)", "signs": "agree"}, "clean": {"rev-vdW-DF2": 1.05, "r²SCAN+rVV10": 1.1, "optB88-vdW": 1.01, "RPBE": 1.1}}, "rise_of_the_top_from_the_clean_face_eV": {"r²SCAN+rVV10": 0.41, "optB88-vdW": 0.29, "RPBE": 0.42, "signs": "agree"}, "rates": {"about": "By transition-state theory, at kT/h over the highest in free energy of the top and the two sides, with no tunnelling, diffusion or count of equivalent paths. Where two fragments meet, a constant is per site, and is to be multiplied by both coverages. The adsorbate's atoms vibrate harmonically on a rigid slab, with imaginary modes and those under 50 cm⁻¹ raised to that, which understates the entropy of what is loosely bound. They leave out the layer's own vibrations and the entropy of its arrangements.", "°C": [200, 300, 400], "forward": {"rev-vdW-DF2_zero_point_change_to_the_top_eV": -0.11, "rev-vdW-DF2_prefactor_over_the_top_at_300_°C_per_s": "7.7e+12", "log10_rate_constant_per_s": {"rev-vdW-DF2": [2.9, 4.6, 5.9], "r²SCAN+rVV10": [1.3, 3.3, 4.8], "optB88-vdW": [3.3, 5.0, 6.2], "RPBE": [4.3, 5.9, 6.9], "range": [3.0, 2.6, 2.1], "range_without_RPBE": [2.0, 1.7, 1.4]}}, "backward": {"rev-vdW-DF2_zero_point_change_to_the_top_eV": 0.01, "rev-vdW-DF2_prefactor_over_the_top_at_300_°C_per_s": "8.8e+12", "log10_rate_constant_per_s": {"rev-vdW-DF2": [10.5, 11.0, 11.3], "r²SCAN+rVV10": [9.6, 10.2, 10.6], "optB88-vdW": [10.6, 11.0, 11.4], "RPBE": [11.7, 11.9, 12.1], "range": [2.1, 1.7, 1.5], "range_without_RPBE": [1.0, 0.8, 0.8]}}}, "in_rev-vdW-DF2": {"apart": {"H2O*": "O to 1 Mo", "Cl*": "Cl to 3 Mo", "HCl*": "Cl to 1 Mo", "OH*": "O to 3 Mo"}, "along_the_path": {"before": {"eV_against_the_top_on_the_structures_mesh": -1.1, "parting_O1–H3_Å": 0.98, "forming_H3–Cl4_Å": 2.36, "bonded": "O to 1 Mo; Cl to 3 Mo"}, "top": {"eV_against_the_top_on_the_structures_mesh": 0.0, "parting_O1–H3_Å": 2.17, "forming_H3–Cl4_Å": 1.32, "bonded": "O to 2 Mo; Cl to 1 Mo"}, "after": {"eV_against_the_top_on_the_structures_mesh": -0.01, "parting_O1–H3_Å": 2.65, "forming_H3–Cl4_Å": 1.31, "bonded": "O to 2 Mo; Cl to 1 Mo"}}, "at_the_top": {"bonds_to_the_slab_Å": {"O1–Mo(s)": [2.15, 2.22], "Cl4–Mo(s)": [2.77]}, "own_bonds_Å": {"O1–H2": 0.98, "H3–Cl4": 1.32}, "bader_charge_e": -0.6, "bader_charges_e": {"O1": -1.16, "H2": 0.55, "H3": 0.34, "Cl4": -0.33}, "work_function_eV": {"the_layer_alone": 4.61, "with_it": 4.39}, "wavenumbers_cm-1": "17 90 107 156 225 396 417 493 658 749 2472 3564", "to_the_nearest_spectators_Å": ["H2–Cl(l) 2.65", "O1–Cl(l) 3.32", "Cl4–Cl(l) 3.36"], "structure_Å": "O1 0.00 0.00 1.70; H2 -0.78 -0.25 2.23; H3 0.61 1.92 2.50; Cl4 0.86 3.21 2.65; Mo(s) 0.46 -1.46 0.09; Mo(s) -0.47 1.02 -0.13; Mo(s) 1.18 3.65 -0.06; Cl(l) -3.37 -0.76 1.90; Cl(l) 0.22 -3.31 1.86; Cl(l) 3.78 1.78 1.83"}}, "notes": ["On the clean face, the saddle's mode hardly changes the reacting O–H or H–Cl distance, so it's mainly another motion, such as a turn, a slide or an approach to the slab."], "doubts": ["Some of these results are doubtful; see the notes after them."], "notes_on_the_results": {"doubts": ["In rev-vdW-DF2 1 of 6 starts of HCl* didn't stay as they were. The lowest of those became Cl* + H*, 0.03 eV above the given state, which may be short-lived.", "In rev-vdW-DF2 4 of 5 starts of HCl* on the clean face didn't stay as they were. The lowest of those became Cl* + H*, 2.54 eV below the given state, which may be short-lived.", "On a rigid slab the saddle has no imaginary mode, so its lowest one is left out of the rates."]}, "run_times": ["a search for a fragment's layers with the learned potential PET-MAD (80 atoms): 1,005 s on 16 vCPUs (AMD EPYC).", "anneals by molecular dynamics, and relaxations with a learned potential, and not DFT (70 atoms): 75 s on one shared H100.", "relaxations with a learned potential, and not DFT (70 atoms): 1 s on one shared H100.", "rev-vdW-DF2 relaxation of a slab in our DFT code, 5 runs (70 atoms): 36 to 58 s each on 16 vCPUs (AMD EPYC).", "rev-vdW-DF2 single point on a slab in our DFT code, with a search for lower electronic states, 3 runs (70 to 74 atoms): 20 to 311 s each on 16 vCPUs (AMD EPYC).", "a search for a fragment's poses with the learned potential PET-MAD (67 atoms): 46 s on 16 vCPUs (AMD EPYC).", "a search for a step's saddles with the learned potential PET-MAD, 2 runs (68 to 74 atoms): 847 to 1,855 s each on 16 vCPUs (AMD EPYC, Intel Xeon).", "a search for a fragment's poses among spectators with the learned potential PET-MAD (73 atoms): 290 s on 16 vCPUs (Intel Xeon).", "rev-vdW-DF2 search for a saddle and its ends in our DFT code, with the learned potential PET-MAD choosing the steps (74 atoms): 809 s on 16 vCPUs (Intel Xeon).", "r²SCAN+rVV10 single point on a slab in our DFT code, with a search for lower electronic states, 2 runs (70 to 74 atoms): 107 to 470 s each on 16 vCPUs (AMD EPYC, Intel Xeon).", "optB88-vdW single point on a slab in our DFT code, with a search for lower electronic states, 2 runs (70 to 74 atoms): 40 to 63 s each on 16 vCPUs (AMD EPYC, Intel Xeon).", "RPBE single point on a slab in our DFT code, with a search for lower electronic states, 2 runs (70 to 74 atoms): 29 to 40 s each on 16 vCPUs (AMD EPYC).", "rev-vdW-DF2 force constants of an adsorbate by finite differences in our DFT code (74 atoms): 389 s on 16 vCPUs (Intel Xeon)."]}